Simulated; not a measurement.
{"formula": "ScTiAl4", "space_group": "F-43m", "property": "magnetic ground state among collinear orders", "method": {"name": "r²SCAN", "program": "dft", "known_error": "On metals with no moment on V to Ni or in an f shell in our tests, it told rightly whether a magnet has a net moment or is an antiferromagnet in 4 of 7, gave moments to 7 of 18 that have no magnetic order, and made weak magnets' moments several times too large. Its competing phases and elements may have used any of our builds. Put on one zero, their energies agreed within 0.13 meV per atom in nine of ten, but about one magnetic run in fifty ended in another state."}, "notes": ["The moments are spins alone, and a site's is that within a sphere whose radius is about 0.4 of its atom's shortest bond.", "r²SCAN can give a metal moments that are too large, or that the real one lacks, and can choose the wrong order."], "caution": "Some of these results are doubtful; see the notes after them.", "values": {"magnetic_order": "ferromagnetic", "kind_of_order_is_decided_in_this_method": true, "net_moment_μB_per_formula_unit": 0.89, "magnetisation_T": 0.1, "site_moments_μB": {"Sc": 0.05, "Ti": 0.85, "Al": -0.03}, "spin_polarisation_at_fermi_level_percent": -33, "list_of_orders": [{"order": "parallel spins", "energy_meV_per_magnetic_atom": 0}, {"order": "spins opposed in 1/3 of the Ti–Ti pairs at 5.24 Å (0.5 μB on Ti)", "energy_meV_per_magnetic_atom": 7.3}, {"order": "no moments", "energy_meV_per_magnetic_atom": 11.2}, {"order": "spins opposed in half of the Ti–Ti pairs at 5.24 Å (0.3 μB on Ti)", "energy_meV_per_magnetic_atom": 14.5}]}, "structure": {"cell": {"a": 7.412}, "sites": [["Sc", "4a", 0, 0, 0], ["Ti", "4c", 0.25, 0.25, 0.25], ["Al", "16e", 0.6247, 0.6247, 0.6247]], "relaxed_in": "r²SCAN", "starting_structure": "a calculated one from the Alexandria database"}, "ground_state": {"method": "r²SCAN", "program": "dft", "energy_above_hull_meV_per_atom": 53}, "notes_on_the_results": {"notes": ["By their coarse meshes of k-points, the list's energies can be several meV off.", "The polarisation is averaged over about 0.1 eV, and is negative since it favours the minority spin.", "This is the lowest state found from six collinear starts. The list's distances and energies, per Ti, are from rougher runs with fewer k-points, on the structure relaxed from parallel spins. With the full k-points, and relaxed only where that promised a gain, the best other state, which has no moments, lies 15.8 meV per Ti higher. An order that turns over less often, as with two layers up and two down, or unevenly, as with one spin in four, lies closer to parallel spins, at +10.3 meV per Ti with the full k-points, but isn't counted as the best other state."]}}